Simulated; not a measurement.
{"formula": "Ce2AcPt4", "space_group": "Immm", "property": "plasma frequency and Fermi velocity", "method": {"name": "r²SCAN", "program": "The DFT code and BoltzTraP2 26.3.1", "known_error": "In our tests on 28 metals, its plasma frequencies missed the measured ones by 13% in the median and were mostly too high, most of all in the magnets Fe and FeSn, at 1.7 and 2.6 times the measured."}, "notes": ["BoltzTraP2 interpolated the bands from 11426 irreducible k-points. The sums over the Fermi surface are at 300 K, without spin–orbit coupling, averaged over magnetic domains. The plasma frequency is Drude's, unscreened. All electrons are taken to have one mean free path λ, which isn't calculated. Correlations that make electrons heavier are left out.", "These are the figures of the magnetic order that is given, and can change much with that order.", "Where Ce's 4f states lie at the Fermi level, their correlation can make the real velocity and plasma frequency far lower.", "The remaining notes are on the crystal's structure and ground state.", "r²SCAN leaves the 4f electron of trivalent Ce at the Fermi level, which can make an insulator a metal. A partly filled 4f shell has several states in r²SCAN, and a calculation can end in one that is up to 0.1 eV per atom above the lowest.", "r²SCAN can give a metal moments that are too large, or that the real one lacks, and can choose the wrong order."], "caution": "The crystal's structure or ground state is in some doubt; see the notes after the results.", "values": {"plasma_frequency_eV": 2.58, "rms_fermi_velocity_1e5_m_per_s": 2.09, "resistivity_times_mean_free_path_1e-16_ohm_m2": 20.1, "lowest_plasma_frequency_eV": 2.49, "highest_plasma_frequency_eV": 2.69, "resistivity_times_mean_free_path_along_best_axis_1e-16_ohm_m2": 17.7, "resistivity_times_mean_free_path_along_worst_axis_1e-16_ohm_m2": 22.1}, "structure": {"cell": {"a": 4.008, "b": 4.289, "c": 19.654}, "sites": [["Ce", "4i", 0, 0, 0.3149], ["Ac", "2b", 0, 0.5, 0.5], ["Pt", "4i", 0, 0, 0.1633], ["Pt", "4j", 0.5, 0, 0.4311]], "relaxed_in": "r²SCAN", "starting_structure": "a calculated one from the Alexandria database"}, "ground_state": {"method": "r²SCAN", "program": "dft", "energy_above_hull_meV_per_atom": 0, "magnetic_order": "antiferromagnetic", "kind_of_order_is_decided_in_this_method": false}, "notes_on_the_results": {"notes": ["The plasma frequency is 2.69 eV along b, 2.54 along c and 2.49 along a, with a root mean square of 2.58. On their own k-mesh, these sums have 1.40 states per eV and atom at the Fermi level.", "The resistivity times λ is 17.7 × 10⁻¹⁶ Ω m² along c, 21.1 along a and 22.1 along b, with a harmonic mean of 20.1.", "The remaining notes are on the crystal's structure and ground state.", "The magnetic order is undecided, since the lowest states are too close to rank with confidence."]}, "run_times": {"this_property": ["r²SCAN single point with band energies, 55 runs (14 atoms, 288 k-points, spin-polarised): from 3.8 min to 27 min (both of those: bands at 381 k-points) on 16 vCPUs, summing to 7.7 h.", "BoltzTraP2, band interpolation and Boltzmann transport, 4 runs (14 atoms): from 3 s (20 bands, 69 irreducible k-points) to 19 s (22 bands, 1,411 irreducible k-points) on 4 vCPUs, summing to 30 s.", "BoltzTraP2, band interpolation and Boltzmann transport, 2 runs (14 atoms, 22 bands): 75 s (4,338 irreducible k-points) and 8.9 min (11,426 irreducible k-points) on 32 vCPUs (AMD EPYC).", "Together these used 129 vCPU-hours."]}}